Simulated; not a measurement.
{"formula": "Ca3Ni6Ge2", "space_group": "Im-3m", "property": "relaxed structure and formation energy", "method": {"name": "r²SCAN", "program": "dft", "known_error": "On alloys and other crystals with few anions or none in our tests, it missed measured formation enthalpies by 0.05 eV per atom and volumes by 1.5% on average. Its competing phases and elements may have used any of our builds. Put on one zero, their energies agreed within 0.13 meV per atom in nine of ten, but about one magnetic run in fifty ended in another state."}, "notes": ["A learned potential took the relaxation's first steps, and DFT finished it. No distortion of lower symmetry was looked for, except any that an order of spins or orbitals brings, so the crystal may be unstable against one.", "In our tests the cohesive energies of 22 transition metals missed by 0.4 eV per atom on average, and a compound carries its elements' errors in proportion.", "The states at the Fermi level are averaged over about 0.1 eV.", "The formation energy is relative to fcc Ca, ferromagnetic fcc Ni and diamond Ge.", "Our list of phases has no other structure of this formula, so none was compared."], "structure": {"cell": {"a": 8.86}, "sites": [["Ca", "12e", 0.2935, 0, 0], ["Ni", "24h", 0, 0.3274, 0.3274], ["Ge", "8c", 0.25, 0.25, 0.25]], "relaxed_in": "r²SCAN", "before_relaxation": {"source": "a calculated one from the Alexandria database", "space_group": "Im-3m", "cell": {"a": 8.946}, "sites": [["Ca", "12e", 0.2926, 0, 0], ["Ni", "24h", 0, 0.3287, 0.3287], ["Ge", "8c", 0.25, 0.25, 0.25]]}}, "values": {"formation_energy_eV_per_atom": -0.328, "energy_above_hull_meV_per_atom": 44, "cohesive_energy_eV_per_atom": 4.14, "band_gap_eV": 0.0, "states_at_fermi_level_per_eV_per_atom": 0.57, "unenhanced_sommerfeld_coefficient_mJ_per_K2_per_mol_of_atoms": 1.34, "density_g_per_cm3": 5.9, "volume_Å3_per_atom": 15.81, "magnetic_order": "antiferromagnetic", "kind_of_order_is_decided_in_this_method": true, "net_moment_μB_per_formula_unit": 0.0, "dimensions_of_bonding": 3, "is_polar": false, "nearest_neighbours_Å": {"Ni–Ge": 2.42, "Ca–Ni": 2.83}, "neighbours": {"Ca": "8 Ni (4 at 2.83 and 4 at 2.92 Å), 4 Ge at 3.16 Å and 5 Ca (1 at 3.66 and 4 at 3.68 Å)", "Ni": "2 Ge at 2.42 Å, 6 Ni (4 at 2.56 and 2 at 3.06 Å) and 4 Ca (2 at 2.83 and 2 at 2.92 Å)", "Ge": "6 Ni at 2.42 Å and 6 Ca at 3.16 Å [icosahedron]"}, "lowest_mixture_of_other_formulas": [{"formula": "Ca4Ni4Ge3", "space_group": "Cmcm", "share_of_atoms": 0.478, "formation_energy_eV_per_atom": -0.534, "structure_is_from": "the Materials Project"}, {"formula": "CaNi4Ge", "space_group": "Cmmm", "share_of_atoms": 0.308, "formation_energy_eV_per_atom": -0.305, "structure_is_by_analogy": true}, {"formula": "Ca2Ni7", "space_group": "R-3m", "share_of_atoms": 0.213, "formation_energy_eV_per_atom": -0.105, "structure_is_from": "the Materials Project"}], "energy_above_that_mixture_meV_per_atom": 44}, "notes_on_the_results": {"notes": ["The hull is built from a list of measured and predicted phases of these elements, in the same method. Most of those were relaxed by a learned potential and then loosely by DFT, which in a few left the potential's cell as it was. Unlike the crystal, the competing phases and elements weren't searched for opposed orders of spins that no one atom holds, which could lower some of them.", "The relaxed crystal is itself among the listed phases, one from Alexandria.", "Each spin is spread over several atoms or lies between them. The spin density's absolute value adds up to 0.46 μB per formula unit, and the moments within atomic spheres, without their signs, to 0.12. The state that counts as parallel spins has a net moment of 0.43 μB per formula unit. DFT often gives a metal weak moments that the real one lacks, so this one's may not be real."]}, "run_times": {"relaxation_and_ground_state": ["The learned potential PET-OMat, first guess at the structure, which DFT may not use (22 atoms): 11 s on 4 vCPUs (Intel Xeon).", "r²SCAN single point, 11 runs: from 17 s to 97 s (both of those: 22 atoms, 5×5×5 k-mesh, spin-polarised, light settings) on 4 vCPUs, summing to 8.2 min.", "r²SCAN single point, 3 runs (22 atoms, spin-polarised): from 17 s (7×7×7 k-mesh) to 3.0 min (5×5×5 k-mesh, light settings) on 16 vCPUs, summing to 4.5 min.", "r²SCAN relaxation, 2 runs (22 atoms, 5×5×5 k-mesh, 4 steps): 30 s and 66 s (spin-polarised) on 4 vCPUs (Intel Xeon 6975P-C).", "r²SCAN single point, 9 runs (spin-polarised): from 59 s (22 atoms, 4×4×4 k-mesh, light settings) to 9.9 min (44 atoms, 32 k-points, light settings) on 4 vCPUs (Intel Xeon), summing to 36 min.", "r²SCAN single point (44 atoms, 128 k-points, spin-polarised): 2.6 min on 16 vCPUs (Intel Xeon).", "r²SCAN single point, 2 runs (44 atoms, 128 k-points, spin-polarised): 3.8 to 17 min each on 16 vCPUs (Intel Xeon).", "r²SCAN single point with band energies (44 atoms, 128 k-points, bands at 36 k-points, spin-polarised): 3.6 min on 16 vCPUs (Intel Xeon).", "Together these used 11 vCPU-hours."]}}